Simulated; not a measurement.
{"formula": "BaAl2SiS6", "space_group": "P1", "property": "piezoelectric response", "method": {"name": "r²SCAN, from the Berry phases and stresses of strained cells, the Born charges and the vibrations at Γ, at 0 K", "program": "dft", "known_error": "In our tests of r²SCAN on three crystals like wurtzite, d₃₃ was 2 to 20% from the measured one, and a soft crystal's coefficients, or those whose electrons' and atoms' parts largely cancel, can be much further off."}, "notes": ["The coefficients are the independent ones of one domain, in Voigt's notation, with x along a and y in the plane of a and b. e is for a held strain, and d for a free crystal. Both change sign in the inverted crystal.", "The remaining notes are on the crystal's structure and ground state.", "The gap in r²SCAN is typically 20 to 30% too narrow, by our tests."], "structure": {"cell": {"a": 6.157, "b": 6.241, "c": 6.398, "alpha": 99.28, "beta": 103.82, "gamma": 98.17}, "sites": [["Ba", "1a", 0, 0, 0], ["Al", "1a", 0.5247, 0.3865, 0.8238], ["Al", "1a", 0.7869, 0.5255, 0.4163], ["Si", "1a", 0.3699, 0.8133, 0.556], ["S", "1a", 0.1092, 0.5936, 0.2998], ["S", "1a", 0.2458, 0.1172, 0.5817], ["S", "1a", 0.4219, 0.7231, 0.8681], ["S", "1a", 0.5653, 0.2629, 0.1372], ["S", "1a", 0.6788, 0.858, 0.4637], ["S", "1a", 0.8582, 0.4332, 0.7454]], "relaxed_in": "r²SCAN", "starting_structure": "a guess, made by putting other elements into another crystal's structure, and relaxing or resizing it with learned potentials"}, "values": {"largest_longitudinal_e_C_per_m2": 0.58, "largest_longitudinal_d_pC_per_N": 14.1, "largest_shear_d_pC_per_N": 24.3, "size_of_hydrostatic_d_pC_per_N": 6.5, "largest_longitudinal_g_mV_m_per_N": 135, "largest_thickness_coupling_k2_percent": 4.0, "largest_shear_thickness_coupling_k2_percent": 5.2, "largest_clamped_film_e31f_C_per_m2": 0.38, "largest_harvesting_figure_GPa": 1.4, "e_C_per_m2": {"e11": 0.2, "e12": 0.0, "e13": 0.08, "e14": -0.1, "e15": -0.23, "e16": 0.07, "e21": 0.13, "e22": -0.18, "e23": -0.18, "e24": -0.09, "e25": -0.13, "e26": -0.01, "e31": -0.07, "e32": -0.03, "e33": -0.37, "e34": -0.23, "e35": -0.03, "e36": -0.11}, "d_pC_per_N": {"d11": 1.8, "d12": 0.4, "d13": 2.3, "d14": -1.2, "d15": -22.4, "d16": 7.7, "d21": 2.8, "d22": -2.4, "d23": -1.6, "d24": -3.0, "d25": -8.2, "d26": 0.2, "d31": 0.8, "d32": 0.5, "d33": -5.8, "d34": -11.5, "d35": 6.5, "d36": -5.4}}, "ground_state": {"method": "r²SCAN", "program": "dft", "energy_above_hull_meV_per_atom": 0, "magnetic_order": "none"}, "notes_on_the_results": {"notes": ["Elastic constants, with the atoms free and no field: C₁₁ = 75.8, C₁₂ = 22.5, C₁₃ = 11.3, C₂₂ = 74.8, C₂₃ = 21.6, C₃₃ = 76.1, C₄₄ = 23.5, C₅₅ = 12.3 and C₆₆ = 21.2 GPa, among others.", "The longitudinal e is largest in size along (x, y, z) = (0.22, 0.51, 0.83), at −0.58 C/m². Of that, +0.34 comes from the electrons with the atoms held, and −0.92 from the atoms' shifts.", "A plate's most nearly longitudinal thickness vibration has a coupling k² of up to 4.0%, with the plate's normal along (x, y, z) = (0.12, 0.50, 0.86). Along it, the static permittivity with the cell held is 12.3, and the stiffness against stretching is 74 GPa. A shear thickness vibration's k² is up to 5.2%, with the normal along (x, y, z) = (0.99, 0.05, −0.10). Its motion is along (x, y, z) = (0.07, −0.39, 0.92), with an e of 0.24 C/m² in size and a stiffness at zero field of 10.3 GPa. The static permittivity along that normal is 11.6.", "In a film that its substrate holds in the plane, the transverse coefficient e₃₁,f, which is the charge on its faces for a stretch in the plane, is up to 0.38 C/m² in size, with the film's normal along (x, y, z) = (0.96, −0.07, 0.27). With that normal, e₃₁,f is +0.38 C/m² for a stretch along (x, y, z) = (−0.27, −0.47, 0.84), against −0.03 for one across that. Of the +0.38, −0.38 comes from the electrons with the atoms held, and +0.76 from the atoms' shifts. The harvesting figure e₃₁,f²/ε is up to 1.4 GPa, with the normal along (x, y, z) = (0.96, −0.11, 0.26), where the film's relative permittivity is 11.8.", "In size, the largest longitudinal d is 14.1 pC/N, along (x, y, z) = (−0.75, −0.20, 0.63). The largest voltage coefficient g of a plate with electrodes on its faces, which is d over the free crystal's permittivity, both along its normal, is 135 mV m/N, along (x, y, z) = (−0.73, −0.19, 0.65). The largest shear coefficient of any cut is 24.3 pC/N in size, with the field along (x, y, z) = (0.99, 0.11, −0.05), and the shear in a plane that contains the field. The hydrostatic coefficient, which is the polarisation that an equal pressure on all sides gives, is 6.5 pC/N in size."]}, "run_times": {"this_property": ["r²SCAN DFPT Γ-point phonons, permittivity and Born charges with their ground state (10 atoms, 48 k-points, further k-points of its own for the field's response): 27 s on 16 vCPUs (AMD EPYC).", "r²SCAN single point with Berry-phase polarisation, 13 runs (10 atoms, 4×4×4 k-mesh): 16 to 21 s each on 4 vCPUs (AMD EPYC), summing to 3.9 min.", "Together these used 23 vCPU-minutes."]}}